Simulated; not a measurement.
{"formula": "BaCaRu2Ge2", "space_group": "P4mm", "property": "relaxed structure and formation energy", "method": {"name": "r²SCAN", "program": "dft", "known_error": "On alloys and other crystals with few anions or none in our tests, it missed measured formation enthalpies by 0.05 eV per atom and volumes by 1.5% on average. Its competing phases and elements may have used any of our builds. Put on one zero, their energies agreed within 0.13 meV per atom in nine of ten, but about one magnetic run in fifty ended in another state."}, "notes": ["A learned potential took the relaxation's first steps, and DFT finished it. No distortion of lower symmetry was looked for, except any that an order of spins or orbitals brings, so the crystal may be unstable against one.", "The hull is built from a list of measured and predicted phases of these elements, in the same method. Most of those were relaxed by a learned potential and then loosely by DFT, which in a few left the potential's cell as it was.", "In our tests the cohesive energies of 22 transition metals missed by 0.4 eV per atom on average, and a compound carries its elements' errors in proportion.", "The states at the Fermi level are averaged over about 0.1 eV.", "A label such as Ge1 counts that element's sites, in the structure's order.", "The formation energy is relative to bcc Ba, fcc Ca, hcp Ru and diamond Ge.", "Our list of phases has no other structure of this formula, so none was compared."], "structure": {"cell": {"a": 4.379, "c": 7.388}, "sites": [["Ba", "1a", 0, 0, 0], ["Ca", "1b", 0.5, 0.5, 0.388], ["Ru", "2c", 0.5, 0, 0.6609], ["Ge", "1a", 0, 0, 0.507], ["Ge", "1b", 0.5, 0.5, 0.8218]], "relaxed_in": "r²SCAN", "before_relaxation": {"source": "a calculated one from the Open Quantum Materials Database", "space_group": "P4mm", "cell": {"a": 4.411, "c": 7.23}, "sites": [["Ba", "1a", 0, 0, 0], ["Ca", "1b", 0.5, 0.5, 0.3721], ["Ru", "2c", 0.5, 0, 0.6548], ["Ge", "1a", 0, 0, 0.4963], ["Ge", "1b", 0.5, 0.5, 0.8236]]}}, "values": {"formation_energy_eV_per_atom": -0.535, "energy_above_hull_meV_per_atom": 21, "cohesive_energy_eV_per_atom": 4.61, "band_gap_eV": 0.0, "states_at_fermi_level_per_eV_per_atom": 0.43, "unenhanced_sommerfeld_coefficient_mJ_per_K2_per_mol_of_atoms": 1.0, "density_g_per_cm3": 6.15, "volume_Å3_per_atom": 23.61, "magnetic_order": "none", "dimensions_of_bonding": 3, "is_polar": true, "nearest_neighbours_Å": {"Ru–Ge": 2.47, "Ca–Ru": 2.98, "Ba–Ru": 3.33}, "neighbours": {"Ba": "4 Ru at 3.33 Å, 6 Ge (4 at 3.36, 1 at 3.64 and 1 at 3.75 Å) and 4 Ca at 4.22 Å", "Ca": "4 Ru at 2.98 Å, 5 Ge (1 at 3.21 and 4 at 3.22 Å) and 4 Ba at 4.22 Å [1 more Ge at 4.18 Å]", "Ru": "4 Ge (2 at 2.47 and 2 at 2.49 Å), 2 Ca at 2.98 Å, 4 Ru at 3.10 Å and 2 Ba at 3.33 Å", "Ge1": "4 Ru at 2.47 Å, 4 Ca at 3.22 Å and 2 Ba at 3.64 and 3.75 Å", "Ge2": "4 Ru at 2.49 Å, 1 Ca at 3.21 Å and 4 Ba at 3.36 Å"}, "shortest_distances_of_other_pairs_Å": {"Ge–Ge": 3.87}, "lowest_mixture_of_other_formulas": [{"formula": "CaRuGe", "space_group": "P4/nmm", "share_of_atoms": 0.5, "formation_energy_eV_per_atom": -0.6, "structure_is_from": "OQMD"}, {"formula": "BaRu2Ge2", "space_group": "Fddd", "share_of_atoms": 0.278, "formation_energy_eV_per_atom": -0.538, "structure_is_from": "the Materials Project"}, {"formula": "Ba2Ge", "space_group": "Pnma", "share_of_atoms": 0.167, "formation_energy_eV_per_atom": -0.64, "structure_is_from": "the Materials Project"}, {"formula": "Ru", "share_of_atoms": 0.056}], "energy_above_that_mixture_meV_per_atom": 21}, "notes_on_the_results": {"notes": ["No lower state came from starting with parallel or opposed spins."]}, "run_times": {"relaxation_and_ground_state": ["The learned potential PET-MAD, first guess at the structure, which DFT may not use (6 atoms): 11 s on 4 vCPUs (Intel Xeon).", "r²SCAN single point, 11 runs: from 8 s (6 atoms, 216 k-points, light settings) to 23 s (12 atoms, 128 k-points, spin-polarised, light settings) on 4 vCPUs (AMD EPYC), summing to 2.9 min.", "r²SCAN single point (12 atoms, 108 k-points, spin-polarised, light settings): 11 s on 16 vCPUs (AMD EPYC).", "r²SCAN relaxation (6 atoms, 294 k-points, 6 steps): 24 s on 4 vCPUs (AMD EPYC).", "r²SCAN single point with band energies (6 atoms, 300 k-points, bands at 160 k-points): 19 s on 4 vCPUs (AMD EPYC).", "Together these used 18 vCPU-minutes."]}}